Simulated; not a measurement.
{"formula": "In(SeH)Se", "space_group": "Pc", "property": "spin–orbit splittings at the band edges", "method": {"name": "r²SCAN with spin–orbit coupling", "program": "dft", "known_error": "In our tests on 11 semiconductors with no atom heavier than tellurium, r²SCAN's split-off energies were typically 5% under the measured ones (in Carrier and Wei, arXiv:cond-mat/0403409), while its gaps are usually too narrow, and its spin splittings have had only one test against measurement (Sakano et al., arXiv:1205.3005)."}, "notes": ["The bands, and so the gap, were made self-consistent with spin–orbit coupling, with no atom moved.", "Coordinates of k are in the reciprocal axes of the conventional cell."], "caution": "The crystal's structure or ground state is in some doubt; see the notes after the results.", "structure": {"cell": {"a": 6.872, "b": 4.063, "c": 6.962, "beta": 90.98}, "sites": [["In", "2a", 0, 0.2402, 0], ["H", "2a", 0.3683, 0.437, 0.1829], ["Se", "2a", 0.3665, 0.2017, 0.0201], ["Se", "2a", 0.8222, 0.2582, 0.3319]], "relaxed_in": "r²SCAN+rVV10", "starting_structure": "a calculated one from the Open Quantum Materials Database"}, "values": {"r²SCAN_gap_without_the_coupling_eV": 1.01, "r²SCAN_gap_with_the_coupling_eV": 1.0, "valence_top_at": "near k = (0.04, 0, 0)", "conduction_bottom_at": "near k = (0, 0, 0.01)", "valence_spin_splitting_meV": 5, "valence_spin_splitting_coefficient_α_eV_Å": 0.17, "conduction_spin_splitting_meV": 6, "conduction_spin_splitting_coefficient_α_eV_Å": 0.35}, "ground_state": {"method": "r²SCAN+rVV10", "program": "dft", "energy_above_hull_meV_per_atom": 4, "magnetic_order": "none"}, "notes_on_the_results": {"notes": ["Without the coupling, neither edge is a threefold level that lies clear of the other bands, so no split-off energy is given.", "Spins at the valence edge: the band's two branches lie 5.2 meV apart. The edge lies 0.038 Å⁻¹ from Γ, where time reversal makes them meet, and 1.2 meV higher than the band there. Near Γ they part by 2αk, with a linear coefficient α of 0.17 eV Å along [0 1 0], 0.08 roughly along [3 0 1], and next to nothing at right angles to both. The edge's offset is partly in a direction with less splitting, and parts the levels only as 0.017 Å⁻¹ would at the largest α. The spins circle round the point at right angles to k, in Rashba's pattern. Their component along any one axis makes up at most 84% of their squared length, with each direction of k weighted by its splitting squared. Rashba's pattern makes up 86% of the spins' squared length, with the same weights.", "Spins at the conduction edge: the band's two branches lie 6.5 meV apart. The edge lies 0.009 Å⁻¹ from Γ, where time reversal makes them meet, and 1.3 meV lower than the band there. Near Γ they part by 2αk, with a linear coefficient α of 0.35 eV Å roughly across [3 0 −1] and next to nothing along it. The spins circle round the point at right angles to k, in Rashba's pattern. Their component along any one axis makes up at most 53% of their squared length, with each direction of k weighted by its splitting squared. Rashba's pattern makes up 100% of the spins' squared length, with the same weights.", "The remaining notes are on the crystal's structure and ground state.", "At its size, the gap in r²SCAN+rVV10 is typically 20 to 40% too narrow, by our tests, and can be under half the real one."]}, "run_times": {"this_property": ["r²SCAN single point, 2 runs (8 atoms): 13 s (48 k-points) and 31 s (192 k-points) on 4 vCPUs (Intel Xeon).", "r²SCAN single point with band energies, 2 runs (8 atoms, 48 k-points): 23 s (bands at 21 k-points) and 34 s (bands at 104 k-points) on 4 vCPUs (Intel Xeon).", "r²SCAN+SOC single point with band energies (8 atoms, 48 k-points, with a search for the band edges over many further k-points): 43 s on 16 vCPUs (Intel Xeon).", "Together these used 18 vCPU-minutes."]}}